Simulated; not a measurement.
{"fragment": "CF2O", "formula": "COF2", "face": "Ru(0001)", "about": "Part of a network of reactions for the thermal atomic layer deposition of Ru on itself. The slab was cut from the crystal at rev-vdW-DF2's lattice (a = 2.711, c = 4.276 Å), and is 6.4 Å thick, with its lowest 50% of atoms held. In rev-vdW-DF2's tests of this slab with Cl, CO and an adatom, a finer k-mesh than the energies' moved an energy of adsorption by up to 0.01 eV (0.5%), a wider cell (where the site was the same) by 0.01 eV (0.6%), and more held layers by 0.07 eV (3.3%), where the percentages are of those energies' mean size.", "method": "Plane-wave PAW DFT. rev-vdW-DF2 made the structures and vibrations, from starts that learned potentials proposed, and r²SCAN+rVV10, optB88-vdW and RPBE are single points on those structures. optB88-vdW is close kin to rev-vdW-DF2, so their agreement shows little, and RPBE has no dispersion, so it binds large fragments too weakly. A star marks what is adsorbed. Each fragment is alone in its cell on a clean face, where a film that grows is crowded and rough. Energies are electronic, with no zero-point energy unless they say so. The slab is Ru64, with its lowest 32 atoms held, in a cell of 1.02 nm² by 25 Å, with a dipole correction. Its k-mesh is 2×2 shifted for structures and 3×3 shifted for energies, which are extrapolated from a Gaussian smearing of 0.2 eV. Each energy had a search for lower electronic states. rev-vdW-DF2's also tested for a magnet, and the other methods have spin only where it found one. Free molecules and solids were relaxed in rev-vdW-DF2 too, in cells and meshes of their own, and each method has one cutoff for them and the slab. Atoms count as bonded within 1.22 times the sum of their covalent radii plus 0.1 Å, and hollows of different stacking aren't told apart. Wavenumbers are with the slab held still, so by the reduced mass the stretch of a bond to one of its atoms is too low, by up to about half where that atom is much the lighter.", "search": "The learned potential PET-MAD relaxed 112 starts, which were made by docking it at random sites. It then tried 64 changes to the lowest. Another learned potential relaxed 144 more starts. DFT relaxed 5 of the proposed structures.", "known_errors": ["Against 9 binding energies of H, O and small molecules on Ru, Rh and Ir, derived from measurements, the mean absolute error was 0.33 eV (29% of the mean size) in rev-vdW-DF2, 0.49 (43%) in r²SCAN+rVV10, 0.33 (29%) in optB88-vdW and 0.29 (25%) in RPBE. In rev-vdW-DF2, all of them were too strong. RPBE's error is mostly that of NH₃ and two alkanes, which it binds too weakly or not at all. In rev-vdW-DF2, 7 differences between them of over 0.2 eV (0.61 on average) were 25% off, and 100% had the right sign. So rev-vdW-DF2 missed our pass mark (0.2 eV and 25%, with differences under 50% off and 85% right in sign). Trends between faces are barely tested. No measured case had a halogen, a precursor or a large ligand, or was on Mo or a compound.", "A random 75 early fragments were searched again, about three times as hard and from another seed. In rev-vdW-DF2 that found a state over 0.1 eV lower (3% of a mean formation energy) in 6 of them, by at most 0.8 eV. The larger ones among them had had about 50 to 65 starts on PET-MAD, where later ones have 112."], "first_starts_that_became_something_else_on_PET-MAD": {"CFO* + F*": 29, "CO* + 2 F*": 3}, "adsorption_energy_eV": {"reaction": "CF2O(g) → CF2O*", "rev-vdW-DF2": -0.88, "r²SCAN+rVV10": -1.12, "optB88-vdW": -0.91, "RPBE": 0.01, "range": "1.13 eV, 155% of their mean size (0.24 eV without RPBE)", "signs": "too near zero to tell"}, "formation_energy_eV": {"reaction": "H2O(g) + CH4(g) + 2 HF(g) → CF2O* + 4 H2(g)", "rev-vdW-DF2": 1.88, "r²SCAN+rVV10": 1.88, "optB88-vdW": 1.77, "RPBE": 3.0, "range": "1.23 eV, 58% of their mean size (0.11 eV without RPBE)", "signs": "agree"}, "desorption": {"about": "Whole, by detailed balance with an ideal gas, assuming that every collision sticks with no barrier, on 15 sites a nm². It may react sooner. The adsorbate's atoms vibrate harmonically on a rigid slab, with imaginary modes and those under 50 cm⁻¹ raised to that, which understates the entropy of what is loosely bound.", "°C": [200, 300, 400], "rev-vdW-DF2_zero_point_change_on_adsorbing_eV": -0.02, "free_energy_of_adsorption_at_10_Pa_eV": {"rev-vdW-DF2": [0.38, 0.64, 0.9], "r²SCAN+rVV10": [0.14, 0.4, 0.66], "optB88-vdW": [0.35, 0.61, 0.87]}, "log10_rate_constant_per_s": {"rev-vdW-DF2": [8.1, 9.6, 10.7], "r²SCAN+rVV10": [5.5, 7.5, 8.9], "optB88-vdW": [7.7, 9.3, 10.4], "range": [2.6, 2.1, 1.8]}, "unbound_at_this_structure_or_too_weakly_bound_for_a_rate_in": ["RPBE"]}, "in_rev-vdW-DF2": {"bonded": "O to 2 Ru; C to 1 Ru", "bonds_to_the_slab_Å": {"O1–Ru(s)": [2.17, 2.17], "C2–Ru(s)": [2.11]}, "own_bonds_Å": {"O1–C2": 1.38, "C2–F3": 1.39, "C2–F4": 1.38}, "bader_charge_e": -0.81, "bader_charges_e": {"O1": -0.98, "C2": 1.42, "F3": -0.63, "F4": -0.63}, "work_function_eV": {"clean": 5.3, "with_it": 5.76}, "d_band_centre_of_the_bonded_atoms_when_clean_eV": -1.46, "largest_move_of_a_slab_atom_Å": 0.05, "wavenumbers_cm-1": "52 125 141 200 215 352 503 518 699 904 924 969", "poses_and_their_eV_above_it_on_the_structures_mesh": [["O to 2 Ru; C to 1 Ru", 0.0], ["O to 1 Ru; C to 1 Ru", 0.51], ["O to 1 Ru", 0.59]], "structure_Å": "O1 0.00 0.00 1.74; C2 0.00 1.36 1.96; F3 -1.10 1.69 2.73; F4 1.09 1.69 2.74; Ru(s) -1.33 -0.17 0.03; Ru(s) 1.33 -0.17 0.03; Ru(s) 0.00 2.23 0.03"}, "doubts": ["Some of these results are doubtful; see the notes after them."], "notes_on_the_results": {"doubts": ["In DFT 1 of its 5 starts didn't stay whole, and the lowest of those became CFO* + F*, so this minimum may be a high and short-lived one, whose energy is no guide to how strongly the face binds it."]}, "run_times": ["a search for a fragment's poses with the learned potential PET-MAD (68 atoms): 452 s on 16 vCPUs (AMD EPYC).", "relaxations with a learned potential, and not DFT (68 atoms): 17 s on one shared H100.", "rev-vdW-DF2 relaxation of a slab, 6 runs (64 to 68 atoms): 29 to 230 s each on 16 vCPUs (AMD EPYC, Intel Xeon).", "rev-vdW-DF2 single point on a slab, with a search for lower electronic states, 3 runs (64 to 68 atoms): 18 to 319 s each on 16 vCPUs (AMD EPYC).", "r²SCAN+rVV10 single point on a slab, with a search for lower electronic states, 2 runs (64 to 68 atoms): 115 to 214 s each on 16 vCPUs (AMD EPYC).", "optB88-vdW single point on a slab, with a search for lower electronic states, 2 runs (64 to 68 atoms): 35 to 83 s each on 16 vCPUs (AMD EPYC).", "RPBE single point on a slab, with a search for lower electronic states, 2 runs (64 to 68 atoms): 31 to 48 s each on 16 vCPUs (AMD EPYC).", "rev-vdW-DF2 force constants of an adsorbate by finite differences in the DFT code (68 atoms): 379 s on 16 vCPUs (AMD EPYC)."]}